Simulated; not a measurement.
{"formula": "Sc2Cu3Si", "space_group": "P6_3/mmc", "property": "relaxed structure and formation energy", "method": {"name": "r²SCAN", "program": "dft", "known_error": "On alloys and other crystals with few anions or none in our tests, it missed measured formation enthalpies by 0.05 eV per atom and volumes by 1.5% on average. Its competing phases and elements may have used any of our builds. Put on one zero, their energies agreed within 0.13 meV per atom in nine of ten, but about one magnetic run in fifty ended in another state."}, "notes": ["A learned potential took the relaxation's first steps, and DFT finished it. No distortion of lower symmetry was looked for, except any that an order of spins or orbitals brings, so the crystal may be unstable against one.", "The hull is built from a list of measured and predicted phases of these elements, in the same method. Most of those were relaxed by a learned potential and then loosely by DFT, which in a few left the potential's cell as it was.", "In our tests the cohesive energies of 22 transition metals missed by 0.4 eV per atom on average, and a compound carries its elements' errors in proportion.", "The states at the Fermi level are averaged over about 0.1 eV.", "The formation energy is relative to hcp Sc (ferromagnetic in r²SCAN, unlike the real metal; the moments lower that metal by about 40 meV per Sc atom), fcc Cu and diamond Si.", "Our list of phases has no other structure of this formula, so none was compared."], "values": {"formation_energy_eV_per_atom": -0.462, "energy_above_hull_meV_per_atom": 8, "cohesive_energy_eV_per_atom": 4.53, "band_gap_eV": 0.0, "states_at_fermi_level_per_eV_per_atom": 0.51, "unenhanced_sommerfeld_coefficient_mJ_per_K2_per_mol_of_atoms": 1.21, "density_g_per_cm3": 5.81, "volume_Å3_per_atom": 14.69, "magnetic_order": "none", "dimensions_of_bonding": 3, "is_polar": false, "nearest_neighbours_Å": {"Cu–Si": 2.47, "Sc–Cu": 2.78}, "neighbours": {"Sc": "9 Cu (3 at 2.78 and 6 at 2.99 Å), 3 Si at 2.96 Å and 4 Sc (3 at 3.04 and 1 at 3.15 Å)", "Cu": "2 Si at 2.47 Å, 4 Cu (2 at 2.51 and 2 at 2.57 Å) and 6 Sc (2 at 2.78 and 4 at 2.99 Å) [icosahedron]", "Si": "6 Cu at 2.47 Å and 6 Sc at 2.96 Å [icosahedron]"}, "shortest_distances_of_other_pairs_Å": {"Si–Si": 3.95}, "lowest_mixture_of_other_formulas": [{"formula": "ScCu2", "space_group": "I4/mmm", "share_of_atoms": 0.5, "formation_energy_eV_per_atom": -0.245, "structure_is_from": "the Materials Project"}, {"formula": "ScCuSi", "space_group": "P-62m", "share_of_atoms": 0.5, "formation_energy_eV_per_atom": -0.696, "structure_is_from": "the Materials Project"}], "energy_above_that_mixture_meV_per_atom": 8}, "structure": {"cell": {"a": 5.078, "c": 7.897}, "sites": [["Sc", "4f", "1/3", "2/3", 0.0508], ["Cu", "6h", 0.8316, 0.6632, 0.25], ["Si", "2a", 0, 0, 0]], "relaxed_in": "r²SCAN", "before_relaxation": {"source": "a calculated one from the Alexandria database", "space_group": "P6_3/mmc", "cell": {"a": 5.114, "c": 7.98}, "sites": [["Sc", "4f", "1/3", "2/3", 0.0488], ["Cu", "6h", 0.8313, 0.6626, 0.25], ["Si", "2a", 0, 0, 0]]}}, "notes_on_the_results": {"notes": ["The relaxed crystal is itself among the listed phases, one from Alexandria.", "No lower state came from starting with parallel or opposed spins."]}, "run_times": {"relaxation_and_ground_state": ["The learned potential PET-MAD, first guess at the structure, which DFT may not use (12 atoms): 11 s on 4 vCPUs (AMD EPYC).", "r²SCAN single point, 12 runs: from 6 s (12 atoms, 245 k-points, light settings) to 60 s (24 atoms, 120 k-points, spin-polarised, light settings) on 4 vCPUs, summing to 4.1 min.", "r²SCAN relaxation (12 atoms, 320 k-points, 6 steps): 12 s on 4 vCPUs (AMD EPYC 9R45).", "r²SCAN single point with band energies (12 atoms, 320 k-points, bands at 129 k-points): 9 s on 16 vCPUs (Intel Xeon).", "Together these used 20 vCPU-minutes."]}}